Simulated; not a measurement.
{"formula": "ZnInAlSe4", "space_group": "I-4", "property": "lattice thermal conductivity", "of": {"temperature_K": 300}, "method": {"name": "the phonons' Boltzmann equation with three-phonon, four-phonon and isotope scattering, and wave-like tunnelling between branches, on forces from r²SCAN+rVV10", "program": "The DFT code, phono3py 4.13 and FourPhonon 1.3, with our own scripts for the force constants", "known_error": "In our test of r²SCAN near 300 K on 44 crystals that are bonded in three dimensions, it lay typically 13% above single crystals' measured values and 50% above polycrystals', and one in ten was off by a factor of 2."}, "notes": ["In and Al are ordered here on sites with like surroundings, over which a real sample may mix them at random. The conductivity is the ordered model's. Scattering by disorder is left out, so the disordered alloy's may be several times lower, above all where it mixes unlike masses.", "The conductivity is a mean over directions, for the perfect lattice as it is at 0 K, whether or not that survives to this temperature.", "The force constants were fitted to the forces in 206 randomly displaced supercells, with Born charges found by perturbation theory with r²SCAN.", "The strongest bonds set the cubic forces' share, which says little of a loosely held atom.", "The carriers' medians are weighted by the heat that each mode carries, and that of the free path needn't be the product of the other two. These medians follow whichever modes still carry the heat, so more scattering can raise them.", "Branches are counted from the lowest at each wavevector.", "The phonons' mesh has 1,694 wavevectors, and a listed mode's share of the heat is that of all its equivalent wavevectors together. The modes nearest Γ also stand for the longer waves that the mesh misses, so their shares, and those of the lowest frequencies, depend on the mesh.", "Tunnelling between branches is in the conductivity, and is left out of the shares of the heat and of the medians.", "The grains' walls are taken to scatter every phonon. The values by axis within one grain include tunnelling.", "Wavevectors q are in the reciprocal axes of the conventional cell.", "The remaining notes are on the crystal's structure and ground state.", "The gap in r²SCAN+rVV10 is typically 20 to 30% too narrow, by our tests."], "structure": {"cell": {"a": 5.711, "c": 10.931}, "sites": [["Zn", "2a", 0, 0, 0], ["In", "2b", 0, 0, 0.5], ["Al", "2c", 0, 0.5, 0.25], ["Se", "8g", 0.2337, 0.2449, 0.8614]], "relaxed_in": "r²SCAN+rVV10", "starting_structure": "a calculated one, made by putting other elements into a structure from the Materials Project or the Crystallography Open Database and relaxing it with the learned potential PET-OMat"}, "values": {"conductivity_W_per_m_K": 6.5, "conductivity_by_axis_W_per_m_K": {"a": 6.1, "b": 6.1, "c": 7.4}, "isotopically_pure_conductivity_W_per_m_K": 6.7, "conductivity_in_100_nm_grains_W_per_m_K": 3.3, "conductivity_by_axis_within_one_100_nm_grain_W_per_m_K": {"a": 3.1, "b": 3.1, "c": 3.8}, "frequency_below_which_heat_is_carried_in_100_nm_grains_cm-1": {"50%": 46, "90%": 86}, "percent_of_heat_by_the_lowest_three_branches_in_100_nm_grains": 81, "lattice_thermal_diffusivity_mm2_per_s": 4.3, "isochoric_heat_capacity_MJ_per_m3_K": 1.52, "heat_carriers": {"median_free_path_nm": 93, "median_speed_km_per_s": 2.1, "median_lifetime_ps": 41, "percent_of_heat_capacity_that_carries_half_the_heat": 1.1}, "frequency_below_which_heat_is_carried_cm-1": {"50%": 37, "90%": 65}, "percent_of_heat_by_frequency_cm-1": {"0 to 20": 20, "20 to 30": 17, "30 to 40": 19, "40 to 50": 19, "50 to 60": 11, "60 to 70": 4, "70 to 80": 3, "80 to 90": 2, "over 90": 4}, "percent_of_heat_by_branch": {"1": 34, "2": 30, "3": 26, "4": 2, "5": 2, "6": 1, "7 to 21": 6}, "modes_that_carry_the_most_heat": [{"branch": 3, "at": "q = (1/11, 0, 0)", "equivalent_wavevectors": 4, "frequency_cm-1": 19, "speed_km_per_s": 3.5, "lifetime_ps": 150, "percent_of_heat": 3.0}, {"branch": 3, "at": "q = (1/11, 0, 1/7)", "equivalent_wavevectors": 8, "frequency_cm-1": 27, "speed_km_per_s": 3.8, "lifetime_ps": 74, "percent_of_heat": 3.0}, {"branch": 1, "at": "q = (1/11, 0, 0)", "equivalent_wavevectors": 4, "frequency_cm-1": 12, "speed_km_per_s": 2.2, "lifetime_ps": 280, "percent_of_heat": 2.4}, {"branch": 1, "at": "q = (1/11, 0, 1/7)", "equivalent_wavevectors": 8, "frequency_cm-1": 11, "speed_km_per_s": 1.7, "lifetime_ps": 270, "percent_of_heat": 2.2}, {"branch": 2, "at": "q = (1/11, 0, 0)", "equivalent_wavevectors": 4, "frequency_cm-1": 14, "speed_km_per_s": 2.5, "lifetime_ps": 170, "percent_of_heat": 1.9}, {"branch": 2, "at": "q = (1/11, 1/11, 1/7)", "equivalent_wavevectors": 8, "frequency_cm-1": 17, "speed_km_per_s": 2.1, "lifetime_ps": 160, "percent_of_heat": 1.7}, {"branch": 3, "at": "q = (0, 0, 1/7)", "equivalent_wavevectors": 2, "frequency_cm-1": 15, "speed_km_per_s": 3.5, "lifetime_ps": 210, "percent_of_heat": 1.7}, {"branch": 2, "at": "q = (1/11, 0, 1/7)", "equivalent_wavevectors": 8, "frequency_cm-1": 18, "speed_km_per_s": 2.6, "lifetime_ps": 90, "percent_of_heat": 1.7}], "heat_capacity_weighted_anharmonic_linewidth_percent_of_frequency": 0.9, "cubic_forces_at_classical_thermal_displacements_percent_of_harmonic": 18, "four_phonon_percent_of_heat_carrying_phonons_scattering": 9, "tunnelling_percent_of_conductivity": 1}, "ground_state": {"method": "r²SCAN+rVV10", "program": "dft", "energy_above_hull_meV_per_atom": 0, "magnetic_order": "none"}, "notes_on_the_results": {"notes": ["The conductivity would be 10% higher without four-phonon scattering, and 1% lower in the relaxation-time approximation.", "Our own correction for the longest sound waves, which phono3py's mesh samples poorly, gives 10% of the conductivity.", "By the fitted force constants, the lowest optical mode at Γ is 75 cm⁻¹, moving the atoms mostly perpendicular to c, with 66% of its kinetic energy on Se, 21% on In and 11% on Zn; and the lowest mode of the waves that double the cell, at q = (1/2, 1/2, 0), is 43 cm⁻¹, with 54% of its kinetic energy on Se, 27% on In and 13% on Zn. A mode can be low because its atoms are heavy, so these shares needn't show which atom is held most loosely.", "A separate calculation of its harmonic spectrum, by frozen waves, found no imaginary mode at its own wavevectors."]}, "run_times": {"this_property": ["Drawing of randomly displaced supercells: 1 s on 4 vCPUs (Intel Xeon).", "r²SCAN+rVV10 single point, 140 runs: from 7 s (35 atoms, 6 k-points) to 17 s (35 atoms, 12 k-points) on 16 vCPUs (AMD EPYC), summing to 25 min.", "r²SCAN+rVV10 single point, 70 runs: from 12 s (21 atoms, 9 k-points) to 26 s (28 atoms, 9 k-points) on 4 vCPUs (AMD EPYC), summing to 21 min.", "r²SCAN DFPT permittivity and Born charges with their ground state (7 atoms, 75 k-points, 7×7×7 k-mesh for the density and further k-points of its own for the field's response): 2.1 min on 4 vCPUs (Intel Xeon 6975P-C).", "phono3py and FourPhonon, phonon Boltzmann transport with three-phonon scattering and randomly sampled four-phonon processes, after a fit of force constants to given forces (7 atoms, 1,694 three-phonon q-points): 5.1 min on 16 vCPUs (AMD EPYC).", "Together these used 9.6 vCPU-hours."]}}